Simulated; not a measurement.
{"formula": "C6H8Li2O4", "space_group": "P-1", "property": "surface energy and band edges", "of": {"face": "(0 0 1)", "termination": "H, with H at 0.12 Å and 2 H at 0.24 Å beneath it as cut"}, "method": {"name": "r²SCAN+rVV10 on a slab, with HSE06 for the band edges that are marked so", "program": "dft", "known_error": "In our tests on ten faces, ionisation energies were on average 0.4 eV off in HSE06 and 0.8 in r²SCAN, and up to 1.1 and 1.7 too low (MgO), and seven faces' affinities 0.3 and 0.4 eV off on average, and up to 0.9 and 1.2; the surface energy is untested."}, "notes": ["Layers, chains or molecules can stay where the learned potential left them, with forces under the limit, so the outer atoms' moves are unsure.", "The cut breaks no bond between nearest neighbours.", "The slab is bare and stoichiometric. A learned potential (PET-OMat) chose its cut and starting positions, from which r²SCAN+rVV10 relaxed it, with its middle held. A reconstruction may have been missed.", "The remaining notes are on the crystal's structure and ground state.", "The gap in r²SCAN+rVV10 is typically 20 to 30% too narrow, by our tests."], "structure": {"cell": {"a": 6.157, "b": 9.837, "c": 12.011, "alpha": 102.95, "beta": 101.68, "gamma": 89.8}, "sites": [["Li", "2i", 0.0984, 0.392, 0.4421], ["Li", "2i", 0.1134, 0.1966, 0.5984], ["Li", "2i", 0.3837, 0.6436, 0.4007], ["Li", "2i", 0.3992, 0.9246, 0.5577], ["H", "2i", -0.006, 0.2917, 0.9017], ["H", "2i", 0.071, 0.9184, 0.8236], ["H", "2i", 0.0391, 0.6321, 0.8062], ["H", "2i", 0.1074, 0.1474, 0.9553], ["H", "2i", 0.1452, 0.5161, 0.8951], ["H", "2i", 0.197, 0.1357, 0.2592], ["H", "2i", 0.1914, 0.192, 0.8345], ["H", "2i", 0.2772, 0.9577, 0.0659], ["H", "2i", 0.2449, 0.6924, 0.9349], ["H", "2i", 0.2921, 0.5083, 0.1801], ["H", "2i", 0.2902, 0.7584, 0.7337], ["H", "2i", 0.391, 0.8114, 0.1165], ["H", "2i", 0.3642, 0.3999, 0.0552], ["H", "2i", 0.4701, 0.9812, 0.2014], ["H", "2i", 0.4408, 0.2388, 0.1808], ["H", "2i", 0.4707, 0.5747, 0.105], ["C", "2i", 0.0271, 0.9151, 0.6423], ["C", "2i", 0.0608, 0.0597, 0.2456], ["C", "2i", 0.0509, 0.1863, 0.8762], ["C", "2i", 0.1373, 0.9097, 0.2054], ["C", "2i", 0.1887, 0.6041, 0.8611], ["C", "2i", 0.2259, 0.8565, 0.3159], ["C", "2i", 0.2765, 0.4536, 0.6828], ["C", "2i", 0.3311, 0.9157, 0.1436], ["C", "2i", 0.3728, 0.5668, 0.7917], ["C", "2i", 0.426, 0.4824, 0.133], ["C", "2i", 0.4343, 0.6959, 0.7498], ["C", "2i", 0.4743, 0.338, 0.3611], ["O", "2i", 0.0259, 0.1988, 0.4311], ["O", "2i", 0.1268, 0.4876, 0.6065], ["O", "2i", 0.1478, 0.7429, 0.3266], ["O", "2i", 0.1522, 0.0088, 0.6278], ["O", "2i", 0.3485, 0.4396, 0.3764], ["O", "2i", 0.3523, 0.3331, 0.6714], ["O", "2i", 0.3708, 0.9328, 0.394], ["O", "2i", 0.4737, 0.7376, 0.5666]], "relaxed_in": "r²SCAN+rVV10", "starting_structure": "a measured one from the Crystallography Open Database", "slab": {"atoms": 160, "thickness_A": 22.9, "surface_cell": {"a": 6.16, "b": 9.84, "gamma": 89.8}}}, "values": {"surface_energy_J_per_m2": 0.071, "cleavage_energy_meV_per_A2": 8.8, "ionisation_energy_eV": 6.09, "electron_affinity_eV": 0.64, "ionisation_energy_hse06_eV": 6.86, "electron_affinity_hse06_eV": 0.16, "tensile_surface_stress_averaged_over_directions_N_per_m": 0.0, "outer_atoms_move_out_from_slab_middle_A": {"H": -0.06}}, "ground_state": {"method": "r²SCAN+rVV10", "program": "dft", "energy_above_hull_meV_per_atom": 77, "magnetic_order": "none"}, "run_times": {"this_property": ["The learned potential PET-OMat, first guess at the structure, which DFT may not use (80 atoms): 51 s on 4 vCPUs (AMD EPYC).", "The learned potential PET-OMat, screening and relaxations of candidate slabs, 2 runs: 6.1 min (at most 128 atoms, 1 face) and 33 min (at most 200 atoms, 6 faces) on 16 vCPUs (AMD EPYC).", "r²SCAN+rVV10 relaxation in a fixed cell, 2 runs (6 k-points, cell with vacuum, 7 steps): 50 s (80 atoms) and 79 s (160 atoms) on 16 vCPUs (Intel Xeon).", "r²SCAN+rVV10 single point, 4 runs: from 19 s (80 atoms, 4 k-points, cell with vacuum) to 60 s (160 atoms, 12 k-points, cell with vacuum) on 16 vCPUs (Intel Xeon), summing to 2.2 min.", "r²SCAN+rVV10 single point with band energies, 3 runs: from 12 s (80 atoms, 12 k-points, bands at 1 k-point) to 67 s (160 atoms, 12 k-points, bands at 17 k-points, cell with vacuum) on 16 vCPUs (Intel Xeon), summing to 99 s.", "HSE06 single point with band energies (80 atoms, 12 k-points, bands at 2 k-points): 27 s on 32 vCPUs (AMD EPYC).", "HSE06 single point (80 atoms, 4 k-points, cell with vacuum): 52 s on 16 vCPUs (Intel Xeon).", "Together these used 13 vCPU-hours."]}}